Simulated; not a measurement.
{"formula": "NiFeF4", "space_group": "Pnc2", "property": "refractive index and optical absorption", "method": {"name": "r²SCAN+U by independent particles, moved to HSE06's gap, without excitons, local fields, phonons or spin–orbit coupling", "program": "dft", "known_error": "We have no test on magnets, and in our tests on 54 other crystals with direct gaps over 1.2 eV, it missed the refractive index measured below the gap by 3% on average."}, "notes": ["In a magnet one shift for all transitions is crude, and those within an ion's own shell, which colour many such crystals, are missing.", "The onsets share the error of HSE06's gap. In our tests on 44 magnetic insulators of 3d metals, HSE06 missed the measured gap, mostly an edge of absorption, by 0.7 eV on average, and was usually too wide.", "Coordinates of k are in the reciprocal axes of the conventional cell.", "The remaining notes are on the crystal's structure and ground state.", "In our tests on five chlorides and bromides, the gap in r²SCAN with a U was up to 1.5 eV too narrow. We have tested no fluoride, whose gap may be several eV too narrow.", "r²SCAN+U can choose the wrong magnetic order, or give one to a crystal that really has none."], "caution": "Some of these results are doubtful; see the notes after them.", "structure": {"cell": {"a": 5.28, "b": 4.678, "c": 5.623}, "sites": [["Ni", "2a", 0, 0, 0], ["Fe", "2b", 0.5, 0, 0.3046], ["F", "4c", 0.1608, 0.2384, 0.2615], ["F", "4c", 0.3244, 0.7233, 0.5277]], "relaxed_in": "r²SCAN+U (U = 2.4 eV on Ni and 2.5 eV on Fe)", "starting_structure": "a calculated one from the Alexandria database"}, "values": {"refractive_index_at_long_wavelengths": 1.56, "electronic_permittivity": 2.43, "refractive_index_at_589_nm": 1.57, "refractive_index_at_589_nm_by_polarisation": {"along a": 1.58, "along b": 1.56, "along c": 1.58}, "birefringence_at_long_wavelengths": 0.02, "birefringence_at_589_nm": 0.021, "abbe_number": 55, "onset_of_direct_absorption_at_1_per_μm_eV": 3.77, "onset_above_band_gap_eV": 0.05, "onset_of_direct_absorption_at_10_per_μm_eV": 5.73, "direct_absorption_at_589_nm_per_μm": 0, "efficiency_of_an_ideal_solar_cell_0.5_μm_thick_by_direct_absorption_percent": 0.3}, "ground_state": {"method": "r²SCAN+U", "program": "dft", "energy_above_hull_meV_per_atom": 19, "magnetic_order": "antiferromagnetic"}, "notes_on_the_results": {"notes": ["Every transition is moved up by 0.75 eV, which makes the least direct gap 3.72 eV, as in HSE06. That is also its band gap.", "The transition across r²SCAN+U's least direct gap, at a point near k = (0.14, 0.36, 0.5), is forbidden or nearly so: its Kane energy 2|p|²/m is under 0.01 eV. No transition at that point up to 3.0 eV higher has a mean Kane energy of 1 eV.", "Some polarisation reaches 1 per μm at 3.75 eV, but from 3.96 to 5.63 eV none does, and only at 5.66 eV do they all. By axis, it is first reached at 3.75 eV along a, 5.66 eV along b and 3.84 eV along c. In between, the strongest absorption falls back to 0.04 per μm, at 4.59 eV.", "Up to 11 eV, the mean ε₂, smoothed by 0.1 eV, has peaks of 0.65 at 5.9 eV, 0.79 at 6.9 eV, 0.69 at 7.4 eV and 1.8 at 9.3 eV.", "A weaker band lies below the main absorption, and the onset at 1 per μm may be either's.", "The remaining notes are on the crystal's structure and ground state.", "Another structure of this formula, one built by analogy with a form of NaMnF₄, in space group P2_1/c, lies 18 meV per atom below the crystal."]}, "run_times": {"this_property": ["HSE06 single point with band energies (12 atoms, 54 k-points, bands at 9 k-points, spin-polarised): 26 s on 16 vCPUs (AMD EPYC).", "r²SCAN+U single point with independent-particle optics (12 atoms, 256 k-points, 115 bands, k·p interpolation between the k-points, spin-polarised): 66 s on 16 vCPUs (AMD EPYC).", "r²SCAN+U single point with independent-particle optics (12 atoms, 256 k-points, 1 k-point for the optics, 39 empty bands, spin-polarised): 67 s on 16 vCPUs (AMD EPYC).", "Together these used 42 vCPU-minutes."]}}